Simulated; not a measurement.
{"material": "amorphous Si₀.₆Sr₀.₄O₀.₉₇N₀.₄₂ on 4H-SiC", "family": "amorphous insulators on GaN and silicon carbide", "design": {"channel": "4H-SiC", "host": "Si", "guest": "Sr", "share": 0.4, "nitrogen": 0.3}, "what": "one cell of amorphous Si₀.₆Sr₀.₄O₀.₉₇N₀.₄₂", "formula": "Sr19N20O47Si29", "method": "Quenched from the melt with the learned potential PET-MAD, which also gave the vibrations, and relaxed with its cell in r²SCAN (our DFT code). The gap with vibrations is from one snapshot, so its difference from the gap at rest is noisy. A gap is at Γ. It passes over one filled level for every 20 anions, and up to as many empty ones that are spread over fewer than ten atoms. The optical permittivity is from r²SCAN in VASP.", "check_against_measurements": {"summary": "Barriers for holes were compared with 18 photoemission values from three groups, mostly of simple oxides on GaN. A change of insulator within one group's values was 0.63 eV off, against 1.03 eV for predicting no change, but among the metal oxides alone it was hardly better than predicting no change. Barriers for electrons failed the same check (1.6 eV off, no better than no change), and oxynitrides, the interface's own dipole and the other properties are unchecked.", "properties": {"barrier for holes": {"bar": "missed, with an error in a change of 0.63 eV, where 0.5 was allowed and predicting no change gives 1.03", "least_change_taken_as_resolved": "0.65 eV"}}, "failed": {"barrier for electrons": "an error in a change of 1.63 eV, against a bar of 0.50 and 1.60 for predicting no change"}}, "known_limit": "Against 12 measured cases on GaN and SiC, ten of this method's conduction edges were within about 0.8 eV, as often high as low. MgO's was about 3 eV too low, and that of an oxide of Al and Ti 1.5 eV too high. So a change in the barrier for electrons between insulators was no better than predicting none.", "caveats": ["By our own rule, a cell is partly crystallised if its cations' strongest Bragg peak is over half a perfect crystal's. Glassy ones have 0.15 to 0.4 of it, and some lie between.", "The hybrid's gaps of these glasses can miss those of real films by about 2 eV either way. Silica's is 9.9 eV against a measured 8.9 (Afanas'ev and Stesmans, 2000), and MgO's barriers on GaN are 2.3 eV for holes and 0.1 for electrons, against a measured 1.2 and 2.8 (Supardan and colleagues, 2019)."], "quench_ps": 13.8, "partly_crystallised": false, "density_g_cm3": 3.259, "optical_permittivity_zz": 2.813, "gap_ev": {"r2scan": 3.451, "hse06": 4.303, "dielectric_dependent_pbe0": 5.906, "dielectric_dependent_pbe0_with_vibrations": 5.875}, "cations": {"Si": {"anions_around": 3.966, "median_bond_angstrom": 1.67}, "Sr": {"anions_around": 5.947, "median_bond_angstrom": 2.588}}, "largest_force_left_ev_angstrom": 0.027, "structure_from_learned_potential": {"lattice_angstrom": [[12.121, 0.0, 0.0], [0.0, 12.121, 0.0], [0.0, 0.0, 12.121]], "sites_fractional": [["Sr", 0.8251, 0.2399, 0.7014], ["Si", 0.3929, 0.9282, 0.1301], ["Si", 0.9151, 0.1269, 0.9969], ["Si", 0.2556, 0.4181, 0.683], ["Si", 0.6155, 0.0921, 0.6527], ["O", 0.4741, 0.3274, 0.1835], ["O", 0.7941, 0.7004, 0.0567], ["N", 0.9504, 0.2565, 0.987], ["Si", 0.7176, 0.0145, 0.8735], ["Sr", 0.4625, 0.6617, 0.1606], ["O", 0.374, 0.9699, 0.6403], ["N", 0.657, 0.1887, 0.5685], ["Si", 0.4382, 0.324, 0.3174], ["O", 0.1392, 0.8256, 0.3095], ["O", 0.9859, 0.1306, 0.7099], ["O", 0.0416, 0.5671, 0.0508], ["O", 0.5075, 0.1146, 0.7301], ["O", 0.4045, 0.9394, 0.8437], ["O", 0.9017, 0.6028, 0.5859], ["Si", 0.5134, 0.8854, 0.9245], ["O", 0.8878, 0.0957, 0.1304], ["Si", 0.0241, 0.4446, 0.7448], ["Si", 0.0042, 0.8173, 0.2944], ["Si", 0.7309, 0.5721, 0.0857], ["Sr", 0.2033, 0.8745, 0.9647], ["O", 0.9885, 0.0234, 0.9568], ["Sr", 0.2455, 0.1808, 0.1414], ["N", 0.6001, 0.9935, 0.9395], ["O", 0.7357, 0.588, 0.7398], ["Si", 0.4412, 0.3643, 0.0509], ["O", 0.765, 0.2742, 0.391], ["Sr", 0.9716, 0.9437, 0.7748], ["Si", 0.6102, 0.4695, 0.4705], ["O", 0.0207, 0.7784, 0.9874], ["O", 0.5555, 0.7841, 0.8442], ["N", 0.4866, 0.9971, 0.2213], ["N", 0.7889, 0.5662, 0.2141], ["Sr", 0.3961, 0.7523, 0.7378], ["N", 0.4455, 0.976, 0.4242], ["Sr", 0.6125, 0.5076, 0.8824], ["O", 0.2952, 0.3545, 0.7997], ["Si", 0.0749, 0.3042, 0.9622], ["N", 0.4477, 0.8399, 0.0383], ["Si", 0.2373, 0.7546, 0.245], ["Si", 0.4691, 0.9223, 0.5515], ["N", 0.7244, 0.4692, 0.5444], ["O", 0.3725, 0.4814, 0.0602], ["O", 0.9353, 0.2148, 0.5216], ["N", 0.9746, 0.72, 0.1984], ["Si", 0.0009, 0.1066, 0.5804], ["Si", 0.9894, 0.679, 0.6593], ["O", 0.1671, 0.2164, 0.9169], ["O", 0.3113, 0.1307, 0.7979], ["O", 0.0899, 0.1245, 0.2391], ["O", 0.1206, 0.3907, 0.6651], ["O", 0.6903, 0.7608, 0.4978], ["Si", 0.9709, 0.0754, 0.237], ["Sr", 0.7084, 0.7879, 0.7065], ["O", 0.3119, 0.3749, 0.5727], ["O", 0.1314, 0.3596, 0.0723], ["N", 0.5457, 0.5862, 0.4404], ["O", 0.7806, 0.7973, 0.2574], ["O", 0.5605, 0.3601, 0.9916], ["N", 0.8904, 0.4275, 0.719], ["N", 0.3491, 0.8408, 0.2401], ["Sr", 0.7964, 0.9297, 0.4169], ["Sr", 0.5793, 0.1626, 0.0546], ["O", 0.7838, 0.4892, 0.9968], ["Si", 0.8067, 0.5157, 0.6491], ["Si", 0.8951, 0.2415, 0.3942], ["Si", 0.4577, 0.8871, 0.3152], ["N", 0.2785, 0.5576, 0.7011], ["O", 0.9536, 0.7972, 0.4138], ["O", 0.7127, 0.0682, 0.7459], ["O", 0.1257, 0.098, 0.5347], ["O", 0.5406, 0.7835, 0.3368], ["O", 0.9663, 0.939, 0.2464], ["Si", 0.3993, 0.0417, 0.7556], ["Sr", 0.3409, 0.558, 0.4812], ["Si", 0.1743, 0.6515, 0.7213], ["Sr", 0.8623, 0.8937, 0.0554], ["O", 0.5907, 0.9683, 0.598], ["N", 0.0506, 0.5846, 0.7541], ["O", 0.604, 0.5907, 0.0604], ["Sr", 0.2114, 0.4938, 0.1987], ["O", 0.2196, 0.7253, 0.8267], ["N", 0.3732, 0.2556, 0.9912], ["N", 0.1967, 0.714, 0.1172], ["O", 0.065, 0.4048, 0.8696], ["O", 0.9421, 0.9871, 0.5571], ["O", 0.6014, 0.1356, 0.3556], ["N", 0.1151, 0.7315, 0.6194], ["Si", 0.8332, 0.6977, 0.1899], ["Si", 0.4741, 0.0885, 0.3358], ["Si", 0.2952, 0.2407, 0.878], ["Sr", 0.2092, 0.2534, 0.4535], ["N", 0.5572, 0.3512, 0.4098], ["O", 0.9095, 0.762, 0.7251], ["O", 0.2957, 0.0036, 0.0832], ["O", 0.3361, 0.4098, 0.3333], ["N", 0.3854, 0.194, 0.3367], ["N", 0.4696, 0.7829, 0.5492], ["O", 0.8941, 0.1139, 0.3415], ["Si", 0.5655, 0.7241, 0.4627], ["Si", 0.0607, 0.6946, 0.0856], ["O", 0.2723, 0.6471, 0.3158], ["O", 0.7855, 0.1112, 0.9447], ["Si", 0.645, 0.236, 0.4398], ["Sr", 0.9005, 0.6219, 0.8942], ["Sr", 0.9203, 0.4015, 0.1407], ["Sr", 0.8151, 0.6276, 0.4135], ["Sr", 0.2181, 0.5313, 0.9321], ["Sr", 0.1247, 0.8982, 0.5015], ["O", 0.7943, 0.9071, 0.8593], ["O", 0.9692, 0.3279, 0.3296]]}, "structure_after_r2scan": {"lattice_angstrom": [[12.245, 0.031, -0.463], [0.031, 12.008, -0.113], [-0.463, -0.113, 12.187]], "sites_fractional": [["Sr", 0.8401, 0.2435, 0.7145], ["Si", 0.3902, 0.9213, 0.1283], ["Si", 0.9281, 0.1293, 0.995], ["Si", 0.2509, 0.4217, 0.6821], ["Si", 0.6122, 0.1081, 0.6667], ["O", 0.4664, 0.3218, 0.189], ["O", 0.7916, 0.6975, 0.0421], ["N", 0.944, 0.2532, 0.9421], ["Si", 0.7139, 0.0226, 0.8856], ["Sr", 0.4795, 0.6609, 0.1483], ["O", 0.3793, 0.9681, 0.6384], ["N", 0.6557, 0.2023, 0.585], ["Si", 0.4354, 0.318, 0.32], ["O", 0.1456, 0.8255, 0.3056], ["O", 0.9955, 0.1324, 0.7105], ["O", 0.0328, 0.5551, 0.0583], ["O", 0.5, 0.1282, 0.7294], ["O", 0.4073, 0.9513, 0.8441], ["O", 0.8968, 0.6079, 0.5899], ["Si", 0.5138, 0.8917, 0.9268], ["O", 0.9427, 0.1415, 0.1319], ["Si", 0.0284, 0.4503, 0.7443], ["Si", 0.0108, 0.8268, 0.2823], ["Si", 0.727, 0.5729, 0.0698], ["Sr", 0.1818, 0.8732, 0.9644], ["O", 0.9964, 0.0189, 0.9613], ["Sr", 0.2421, 0.176, 0.1412], ["N", 0.6028, 0.9981, 0.9501], ["O", 0.7291, 0.5783, 0.7332], ["Si", 0.4371, 0.3606, 0.056], ["O", 0.7595, 0.2559, 0.399], ["Sr", 0.9582, 0.9481, 0.7679], ["Si", 0.6125, 0.4681, 0.4654], ["O", 0.0128, 0.7638, 0.9808], ["O", 0.5541, 0.7934, 0.8443], ["N", 0.4819, 0.9912, 0.2275], ["N", 0.7772, 0.5768, 0.2047], ["Sr", 0.394, 0.7587, 0.7362], ["N", 0.4448, 0.9689, 0.4275], ["Sr", 0.6157, 0.4664, 0.8701], ["O", 0.2938, 0.3611, 0.802], ["Si", 0.0716, 0.3015, 0.9492], ["N", 0.4509, 0.843, 0.0354], ["Si", 0.2387, 0.7485, 0.2438], ["Si", 0.4771, 0.9229, 0.5573], ["N", 0.7337, 0.4664, 0.5312], ["O", 0.3715, 0.4807, 0.0645], ["O", 0.9428, 0.2183, 0.5199], ["N", 0.9701, 0.7254, 0.19], ["Si", 0.0055, 0.1089, 0.5818], ["Si", 0.9827, 0.6855, 0.6701], ["O", 0.164, 0.2175, 0.9032], ["O", 0.3066, 0.136, 0.7872], ["O", 0.1149, 0.1302, 0.2819], ["O", 0.1171, 0.3948, 0.6655], ["O", 0.7004, 0.7551, 0.495], ["Si", 0.9951, 0.0878, 0.2464], ["Sr", 0.697, 0.7818, 0.71], ["O", 0.3047, 0.3722, 0.5766], ["O", 0.1186, 0.339, 0.0743], ["N", 0.5429, 0.5838, 0.4416], ["O", 0.7811, 0.8149, 0.2349], ["O", 0.5564, 0.3521, 0.0078], ["N", 0.8944, 0.4345, 0.7206], ["N", 0.3521, 0.8286, 0.2322], ["Sr", 0.7967, 0.9312, 0.4095], ["Sr", 0.565, 0.1528, 0.0758], ["O", 0.7808, 0.4793, 0.9928], ["Si", 0.8063, 0.5169, 0.6449], ["Si", 0.8904, 0.2404, 0.3939], ["Si", 0.4564, 0.8805, 0.3169], ["N", 0.2727, 0.5637, 0.6952], ["O", 0.9597, 0.8128, 0.3976], ["O", 0.7047, 0.1007, 0.7731], ["O", 0.1277, 0.0938, 0.5434], ["O", 0.543, 0.7795, 0.3407], ["O", 0.9845, 0.9506, 0.2269], ["Si", 0.3984, 0.0487, 0.7529], ["Sr", 0.3441, 0.5481, 0.4815], ["Si", 0.1723, 0.6583, 0.723], ["Sr", 0.8653, 0.8915, 0.0439], ["O", 0.5933, 0.9798, 0.6126], ["N", 0.0546, 0.5908, 0.7598], ["O", 0.6013, 0.5878, 0.0284], ["Sr", 0.2118, 0.4885, 0.1938], ["O", 0.2278, 0.7297, 0.8302], ["N", 0.3662, 0.252, 0.9935], ["N", 0.1897, 0.7061, 0.1159], ["O", 0.0723, 0.4125, 0.8709], ["O", 0.9401, 0.991, 0.555], ["O", 0.5995, 0.123, 0.374], ["N", 0.1004, 0.7449, 0.6319], ["Si", 0.8283, 0.7051, 0.1794], ["Si", 0.4727, 0.081, 0.3426], ["Si", 0.2898, 0.2428, 0.8733], ["Sr", 0.2171, 0.2326, 0.4495], ["N", 0.5564, 0.3463, 0.4111], ["O", 0.9006, 0.7606, 0.7364], ["O", 0.2884, 0.996, 0.0835], ["O", 0.3337, 0.4026, 0.3347], ["N", 0.3863, 0.1879, 0.3369], ["N", 0.4892, 0.7826, 0.5582], ["O", 0.9025, 0.1134, 0.3347], ["Si", 0.5724, 0.7217, 0.4657], ["Si", 0.0531, 0.6862, 0.0851], ["O", 0.2688, 0.6431, 0.3206], ["O", 0.7945, 0.0951, 0.9776], ["Si", 0.6439, 0.2319, 0.4515], ["Sr", 0.8957, 0.6056, 0.8897], ["Sr", 0.9184, 0.3865, 0.1292], ["Sr", 0.8226, 0.6202, 0.4067], ["Sr", 0.2206, 0.5461, 0.9333], ["Sr", 0.1214, 0.8969, 0.5039], ["O", 0.7847, 0.9163, 0.8497], ["O", 0.9453, 0.3333, 0.326]]}, "run_times": ["r²SCAN and HSE06 on the channel's crystal in our DFT code (8 atoms): 8 s on 16 vCPUs (Intel Xeon).", "melt, quench and vibrations of the glass with PET-MAD, 6 runs (115 atoms): 3,086 to 3,284 s each on 4 vCPUs (AMD EPYC).", "r²SCAN relaxation of the glass in our DFT code, 6 runs (115 atoms): 226 to 850 s each on 16 vCPUs (AMD EPYC, Intel Xeon).", "levels of the glass in our DFT code, once with HSE06 and twice with dielectric-dependent PBE0, 6 runs (115 atoms): 249 to 459 s each on 16 vCPUs (AMD EPYC, Intel Xeon).", "melt and quench of the insulator on the channel with PET-MAD, 10 runs (286 atoms): 946 to 1,832 s each on 16 vCPUs (AMD EPYC, Intel Xeon).", "r²SCAN relaxation of the stack in our DFT code, 10 runs (382 atoms): 162 to 600 s each on 16 vCPUs (AMD EPYC, Intel Xeon)."]}